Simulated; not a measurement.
{"formula": "BeH2", "space_group": "Ibam", "property": "the elastic constants, and the bulk, shear and Young's moduli", "method": {"name": "small strains, starting from the crystal as relaxed in PBEsol", "program": "our DFT code", "run_in": "PBEsol", "as_run": ["Our DFT code strained the relaxed crystal, in PBEsol."], "by_quantity": ["bulk modulus: PBEsol, Hill's mean"], "in_general": "The cell is strained slightly along each independent direction, its atoms are relaxed, and the elastic constants are read from the stresses, in the ground state's own method and magnetic order. The moduli are Hill's means for a dense polycrystal at 0 K. They say how a perfect crystal gives at first, and nothing of when it yields or breaks. Our DFT code, VASP or ABINIT gives the forces and stresses, and our own scripts fit the constants to them. Outside our DFT code they also relax the atoms, and they correct VASP's stress for its cutoff."}, "notes": ["Our DFT code strained the relaxed crystal, in PBEsol."], "values": {"bulk_modulus_in_GPa": 28, "shear_modulus_in_GPa": 28, "Young's_modulus_in_GPa": 63}, "structure": {"cell": {"a": 3.993, "b": 8.753, "c": 7.54}, "sites": [["Be", "4a", 0, 0, 0.25], ["Be", "8j", 0.119, 0.168, 0], ["H", "8j", 0.2409, 0.8198, 0], ["H", "16k", 0.2407, 0.0896, 0.154]], "relaxed_in": "PBEsol", "starting_structure": "a measured one from the Crystallography Open Database"}, "notes_on_the_results": {"notes": ["Elastic constants in GPa (atoms relaxed under strains of about 1%, x along a and y in the plane of a and b): C₁₁ = 55.0, C₁₂ = 3.0, C₁₃ = 3.5, C₂₂ = 76.0, C₂₃ = 12.2, C₃₃ = 93.7, C₄₄ = 32.3, C₅₅ = 18.0, C₆₆ = 25.8.", "A polycrystal, by Hill's mean: bulk modulus 28.2 GPa, shear modulus 27.9 GPa, Young's modulus 62.9 GPa, Poisson's ratio 0.13."]}, "run_times": {"this_calculation": ["Our DFT code, PBEsol relaxation in a fixed cell for the elastic constants, 6 runs (18 atoms, 144 k-points): from 6 s to 11 s (both of those: 4 steps) on 16 vCPUs, summing to 45 s.", "Our DFT code, PBEsol relaxation in a fixed cell for the elastic constants (18 atoms, 144 k-points, 3 steps): 4 s on 4 vCPUs (AMD EPYC).", "Together these used 12 vCPU-minutes."]}}